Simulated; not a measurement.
{"formula": "Ni9CuGe2", "space_group": "P4/mmm", "property": "relaxed structure and formation energy", "method": {"name": "r²SCAN", "program": "dft", "known_error": "On magnetic metals in our tests, it missed measured formation enthalpies by 0.08 eV per atom and volumes by 2% on average. Its competing phases and elements may have used any of our builds. Put on one zero, their energies agreed within 0.13 meV per atom in nine of ten, but about one magnetic run in fifty ended in another state."}, "notes": ["A learned potential took the relaxation's first steps, and DFT finished it. No distortion of lower symmetry was looked for, except any that an order of spins or orbitals brings, so the crystal may be unstable against one.", "The hull is built from a list of measured and predicted phases of these elements, in the same method. Most of those were relaxed by a learned potential and then loosely by DFT, which in a few left the potential's cell as it was.", "In our tests the cohesive energies of 22 transition metals missed by 0.4 eV per atom on average, and a compound carries its elements' errors in proportion.", "The states at the Fermi level are averaged over about 0.1 eV.", "A label such as Ni1 counts that element's sites, in the structure's order.", "The formation energy is relative to ferromagnetic fcc Ni, fcc Cu and diamond Ge.", "Our list of phases has no other structure of this formula, so none was compared.", "r²SCAN can give a metal moments that are too large, or that the real one lacks, and can choose the wrong order."], "structure": {"cell": {"a": 3.531, "c": 10.534}, "sites": [["Ni", "1a", 0, 0, 0], ["Ni", "2e", 0, 0.5, 0.5], ["Ni", "2g", 0, 0, 0.334], ["Ni", "4i", 0, 0.5, 0.165], ["Cu", "1c", 0.5, 0.5, 0], ["Ge", "2h", 0.5, 0.5, 0.3291]], "relaxed_in": "r²SCAN", "before_relaxation": {"source": "a calculated one from the Alexandria database", "space_group": "P4/mmm", "cell": {"a": 3.57, "c": 10.676}, "sites": [["Ni", "1a", 0, 0, 0], ["Ni", "2e", 0, 0.5, 0.5], ["Ni", "2g", 0, 0, 0.3341], ["Ni", "4i", 0, 0.5, 0.1655], ["Cu", "1c", 0.5, 0.5, 0], ["Ge", "2h", 0.5, 0.5, 0.3297]]}}, "values": {"formation_energy_eV_per_atom": -0.127, "energy_above_hull_meV_per_atom": 36, "cohesive_energy_eV_per_atom": 4.59, "band_gap_eV": 0.0, "states_at_fermi_level_per_eV_per_atom": 0.79, "unenhanced_sommerfeld_coefficient_mJ_per_K2_per_mol_of_atoms": 1.86, "density_g_per_cm3": 9.32, "volume_Å3_per_atom": 10.94, "magnetic_order": "ferromagnetic", "kind_of_order_is_decided_in_this_method": true, "net_moment_μB_per_formula_unit": 3.02, "dimensions_of_bonding": 3, "is_polar": false, "nearest_neighbours_Å": {"Ni–Ge": 2.47, "Ni–Cu": 2.48, "Ni–Ni": 2.48}, "neighbours": {"Ni1": "8 Ni at 2.48 Å and 4 Cu at 2.50 Å [cuboctahedron]", "Ni2": "8 Ni (4 at 2.48 and 4 at 2.50 Å) and 4 Ge at 2.52 Å [cuboctahedron]", "Ni3": "8 Ni (4 at 2.48 and 4 at 2.51 Å) and 4 Ge at 2.50 Å [cuboctahedron]", "Ni4": "2 Ge at 2.47 Å, 8 Ni (2 at 2.48, 4 at 2.50 and 2 at 2.51 Å) and 2 Cu at 2.48 Å [cuboctahedron]", "Cu": "12 Ni (8 at 2.48 and 4 at 2.50 Å) [cuboctahedron]", "Ge": "12 Ni (4 at 2.47, 4 at 2.50 and 4 at 2.52 Å) [cuboctahedron]"}, "shortest_distances_of_other_pairs_Å": {"Cu–Ge": 3.47, "Cu–Cu": 3.53, "Ge–Ge": 3.53}, "lowest_mixture_of_other_formulas": [{"formula": "Ni3Ge", "space_group": "Pm-3m", "share_of_atoms": 0.667, "formation_energy_eV_per_atom": -0.244, "structure_is_from": "the Materials Project"}, {"formula": "Ni", "share_of_atoms": 0.25}, {"formula": "Cu", "share_of_atoms": 0.083}], "energy_above_that_mixture_meV_per_atom": 36}, "notes_on_the_results": {"notes": ["The relaxed crystal is itself among the listed phases, one from Alexandria."]}, "run_times": {"relaxation_and_ground_state": ["The learned potential PET-OMat, first guess at the structure, which DFT may not use (12 atoms): 8 s on 4 vCPUs (AMD EPYC).", "r²SCAN single point, 29 runs (12 atoms): from 14 s (324 k-points, light settings) to 74 s (324 k-points, spin-polarised, light settings) on 4 vCPUs (AMD EPYC), summing to 22 min.", "r²SCAN single point, 8 runs (spin-polarised): from 11 s (24 atoms, 162 k-points, light settings) to 67 s (24 atoms, 192 k-points, light settings) on 16 vCPUs, summing to 3.6 min.", "r²SCAN relaxation, 2 runs (spin-polarised): 19 s (12 atoms, 288 k-points, 5 steps) and 1.9 min (24 atoms, 392 k-points, 4 steps) on 16 vCPUs.", "r²SCAN single point, 9 runs (24 atoms, spin-polarised, light settings): from 2.8 min to 22 min (both of those: 192 k-points) on 16 vCPUs (AMD EPYC), summing to 1.7 h.", "r²SCAN single point, with its SCF unconverged (24 atoms, 192 k-points, spin-polarised, light settings): 4.2 min on 16 vCPUs (AMD EPYC).", "r²SCAN single point with band energies (12 atoms, 784 k-points, bands at 164 k-points, spin-polarised): 24 s on 16 vCPUs (AMD EPYC).", "Together these used 31 vCPU-hours."]}}